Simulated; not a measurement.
{"formula": "Tl2PaI4Br2", "space_group": "C2/m", "property": "magnetic ordering temperature, exchange couplings and magnons", "method": {"name": "r²SCAN+rVV10 fit to collinear orders' energies, with a classical Monte Carlo", "program": "The DFT code and UppASD 6.0.2", "known_error": "Our tests had too few crystals with such spins to give its error."}, "notes": ["These values belong to the calculated collinear order, which may well not be the real one, and another order would have others.", "The couplings are from the energies of collinear orders, with the relaxed crystal held. 14 runs were made, in cells of up to 36 atoms. The k-meshes have 9 to 18 points.", "The Curie–Weiss temperature is much rougher than an ordering temperature, and can have the wrong sign where couplings compete.", "With the same couplings, quantum spins S would have mean-field and Curie–Weiss temperatures (S + 1)/S times as large as these classical ones.", "The remaining notes are on the crystal's structure and ground state.", "Few compounds of Pa have been made, so a missing competing phase is likelier than usual.", "A partly filled 5f shell has several states in r²SCAN, and a calculation can end in one that is up to 0.1 eV per atom above the lowest, with another gap and another ranking of the magnetic orders.", "r²SCAN puts the filled 5f levels of protactinium too high and the empty ones too low, so the real gap may be much wider than r²SCAN's, as it was by 1.5 to 2 eV in our tests of three dioxides.", "With spin–orbit coupling a gap in r²SCAN+rVV10 is usually too narrow, so it needn't be nearer the real one than the gap without.", "r²SCAN+rVV10 can choose the wrong magnetic order, or give one to a crystal that really has none."], "caution": "Some of these results are doubtful; see the notes after them.", "structure": {"cell": {"a": 13.355, "b": 8.182, "c": 8.182, "beta": 126.67}, "sites": [["Tl", "4i", 0.2402, 0, 0.734], ["Pa", "2a", 0, 0, 0], ["I", "8j", 0.0507, 0.2578, 0.3074], ["Br", "4i", 0.2498, 0, 0.1575]], "relaxed_in": "r²SCAN+rVV10", "starting_structure": "a calculated one from the Alexandria database"}, "values": {"curie_temperature_K": null}, "ground_state": {"method": "r²SCAN+rVV10", "program": "dft", "energy_above_hull_meV_per_atom": 24, "magnetic_order": "ferromagnetic", "kind_of_order_is_decided_in_this_method": false}, "notes_on_the_results": {"notes": ["Because of the f moments of Pa, none of the figures below is given as a value.", "They are fitted to E = −Σ J e·e over pairs of unit vectors, so a positive J favours parallel spins. There are 4 couplings, out to 8.2 Å, which take in those of longer bonds. The fit misses the energies by 0.00 meV per spin, where those energies span 0.30 meV per spin. The spins are Pa 1.0 μB, by the orders' net moments. Spin–orbit coupling is left out, and the functional describes the f moments of Pa badly, so what follows may be far from the truth. One of the orders lies 0.30 meV per spin below the calculated order.", "The chief couplings in meV, each with the first atom's number of such neighbours: Pa–Pa −0.02 (4 at 7.83 Å), −0.01 (4 at 7.94 Å), −0.10 (2 at 8.18 Å), −0.02 (2 at 8.18 Å).", "All of one atom's couplings add up to: Pa −0.36 meV.", "Cooled in UppASD, the model ends in a spiral or canted state, 0.30 meV per spin below this order. In that state the Pa–Pa pairs at 7.83 Å that are parallel in this order have a mean cosine of −0.07, and the Pa–Pa pairs at 8.18 Å that are parallel in this order have a mean cosine of −1.00.", "In a classical Monte Carlo (UppASD) the cooled state orders at 0.38 K, against 0.94 K in mean field. That state isn't the collinear order that was calculated. In one direction the order has next to no stiffness, so the Monte Carlo's figure depends much on the shape of the sample that was simulated, and isn't given as a value. The Curie–Weiss temperature is −1.4 K for these classical spins.", "The remaining notes are on the crystal's structure and ground state.", "The ground state's moments on protactinium are the spins alone, without the orbital moments that spin–orbit coupling brings. The real moments on protactinium, and their order, may be quite different, or they may vanish.", "The magnetic order is undecided, since the lowest states are too close to rank with confidence. The spins lie 7.8 Å or more apart and hardly couple, so they would be paramagnetic at all but the lowest temperatures.", "The gap depends on the order: in r²SCAN+rVV10 and on the same k-points, another state, with opposed spins and no net moment, has a gap that is 0.08 eV wider."]}, "run_times": {"this_property": ["r²SCAN+rVV10 single point, 14 runs (spin-polarised): from 14 s (18 atoms, 18 k-points) to 38 s (36 atoms, 12 k-points) on 16 vCPUs (Intel Xeon), summing to 5.1 min.", "UppASD, classical Heisenberg Monte Carlo temperature scan with the model's ground state (1 spin and 6 couplings per cell, supercells of some thousands of spins): 34 s on 16 vCPUs (AMD EPYC).", "Together these used 91 vCPU-minutes."]}}